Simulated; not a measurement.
{"formula": "Mg3In2S6", "space_group": "R3", "property": "orbital make-up of the electronic states", "method": {"name": "r²SCAN+rVV10, with Löwdin's projections of the states", "program": "our DFT code", "known_error": "In our tests on 61 crystals, our DFT code and VASP agreed within 0.05 eV on a centre and 1 point on a share nine times in ten, but another choice of orbitals often changes a share by 10 to 60% of itself, and typically moves a centre by 0.1 eV, or by 0.3 for an early metal's d and 0.7 for a metal's p."}, "notes": ["Our DFT code projects the states on free atoms' orbitals, made orthogonal by Löwdin's method, and our own script averages over energy, so counts and shares are approximate.", "A shell's centre is the mean energy of the middle 80% of its filled states, over all its element's atoms, and its marks are the means around their 10% and 90% points. Its count includes its share of the bonds, so a formally empty shell has one too.", "Energies are from the valence-band top, and states are counted down to −17 eV. A shell may have gaps between its marks, so its centre is a mean and needn't be a level. Weight in a distant band can pull a mark far out, and the centre too.", "The shares of the highest filled and the lowest empty state are means over any states that are degenerate with them. Those within 0.3 eV can differ, since a flatter band nearby can outweigh that state.", "The rest of the states lies in shells that aren't named, such as most elements' outer s, or in no orbital, as between the atoms. Most metals' empty p shells aren't projected on, so their neighbours' counts and shares take in part of that weight.", "These states are calculated without spin–orbit coupling, which would split In 5p.", "The remaining notes are on the crystal's structure and ground state.", "The gap in r²SCAN+rVV10 is typically 20 to 30% too narrow, by our tests."], "structure": {"cell": {"a": 6.942, "c": 19.256}, "sites": [["Mg", "9b", 0.0017, 0.321, 0], ["In", "3a", 0, 0, 0.1631], ["In", "3a", 0, 0, 0.5002], ["S", "3a", 0, 0, 0.294], ["S", "3a", 0, 0, 0.6294], ["S", "3a", 0, 0, 0.9594], ["S", "9b", 0.0149, 0.3456, 0.4613]], "relaxed_in": "r²SCAN+rVV10", "starting_structure": "a calculated one, made by putting other elements into a structure from the Materials Project or the Crystallography Open Database and relaxing it with the learned potential PET-OMat"}, "values": {"filled_shells": {"In 5s": {"electrons_per_atom": 0.9, "centre_eV": -6.36, "lower_mark_eV": -12.6, "upper_mark_eV": -4.2}, "In 5p": {"electrons_per_atom": 1.5, "centre_eV": null, "lower_mark_eV": null, "upper_mark_eV": -1.8}, "S 3p": {"electrons_per_atom": 5.0, "centre_eV": -2.08, "lower_mark_eV": -4.1, "upper_mark_eV": -0.7}}, "shares_within_0.3_eV_of_the_valence_band_top_percent": {"S 3p": 96, "In 5p": 1, "the rest": 4}, "shares_within_0.3_eV_of_the_conduction_band_bottom_percent": {"In 5s": 42, "S 3p": 30, "In 5p": 2, "the rest": 26}, "shares_of_the_highest_filled_state_percent": {"S 3p": 97, "In 5p": 1, "the rest": 3}, "shares_of_the_lowest_empty_state_percent": {"In 5s": 43, "S 3p": 27, "In 5p": 1, "the rest": 29}}, "ground_state": {"method": "r²SCAN+rVV10", "program": "our DFT code", "energy_above_hull_meV_per_atom": 78, "magnetic_order": "none"}, "notes_on_the_results": {"notes": ["Part of In 5p lies far down, among the s bands, which pull its lower mark down to −12.2 eV, and can pull its centre too, which comes out at −5.64 eV, so neither is given as a value."]}, "run_times": {"this_property": ["Our DFT code, r²SCAN+rVV10 single point with density of states (11 atoms, 5×5×5 k-mesh, 10×10×10 k-mesh for the density of states): 36 s on 16 vCPUs (AMD EPYC)."]}}